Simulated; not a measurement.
{"formula": "Ca2Al3O5(OH)3", "space_group": "Cmce", "property": "refractive index and optical absorption", "method": {"name": "r²SCAN by independent particles, moved to HSE06's gap, without excitons, local fields, phonons or spin–orbit coupling", "program": "dft", "known_error": "In our tests on 54 crystals with direct gaps over 1.2 eV, it missed the refractive index measured below the gap by 3% on average, while Abbe numbers were about a quarter too high, and absorption near the edge was often only half the measured."}, "notes": ["The onsets share the error of HSE06's gap. In our tests on 19 crystals other than halides to which it gave over 6 eV, HSE06 missed the measured gap, mostly an edge of absorption, by 0.65 eV on average, and was usually too narrow.", "The remaining notes are on the crystal's structure and ground state.", "The gap in r²SCAN is typically 20 to 30% too narrow, by our tests."], "structure": {"cell": {"a": 12.811, "b": 8.846, "c": 12.391}, "sites": [["Ca", "8d", 0.1417, 0, 0], ["Ca", "8f", 0, 0.2135, 0.3499], ["Al", "8e", 0.25, 0.1125, 0.25], ["Al", "16g", 0.1228, 0.1355, 0.6295], ["O", "8f", 0, 0.0334, 0.8888], ["O", "8f", 0, 0.0514, 0.6458], ["O", "16g", 0.1301, 0.2228, 0.4982], ["O", "16g", 0.1382, 0.2217, 0.225], ["O", "16g", 0.221, 0.0046, 0.3668], ["H", "8f", 0, 0.0131, 0.1813], ["H", "16g", 0.1729, 0.1582, 0.4514]], "relaxed_in": "r²SCAN", "starting_structure": "a calculated one from the Materials Project"}, "values": {"refractive_index_at_long_wavelengths": 1.61, "electronic_permittivity": 2.6, "refractive_index_at_589_nm": 1.63, "refractive_index_at_589_nm_by_polarisation": {"along a": 1.62, "along b": 1.63, "along c": 1.63}, "birefringence_at_long_wavelengths": 0.005, "birefringence_at_589_nm": 0.005, "abbe_number": 65, "onset_of_direct_absorption_at_1_per_μm_eV": 6.69, "onset_above_band_gap_eV": 0.34, "onset_of_direct_absorption_at_10_per_μm_eV": 7.58, "direct_absorption_at_589_nm_per_μm": 0, "efficiency_of_an_ideal_solar_cell_0.5_μm_thick_by_direct_absorption_percent": 0.0}, "measured": ["Measured on (CaO)4(Al2O3)3(H2O)3 (orthorhombic): refractive index 1.627 (at 589 nm, mean index).", "Measured on Ca4Al6O13(H2O)3 (phase not stated): size of the birefringence 0.005 (biaxial, nZ - nX)."], "ground_state": {"method": "r²SCAN", "program": "dft", "energy_above_hull_meV_per_atom": 0, "magnetic_order": "none"}, "notes_on_the_results": {"notes": ["Every transition is moved up by 1.08 eV, which makes the least direct gap 6.43 eV, as in HSE06. The band gap in HSE06 is 6.34 eV, and without phonons nothing is absorbed between the two.", "The transition across r²SCAN's least direct gap, at Γ, is weak: its Kane energy 2|p|²/m is 0.05 eV, as a mean over polarisations (0.00 along a, 0.00 along b and 0.16 along c). The first transition at that point whose mean Kane energy is 1 eV or more lies 0.73 eV higher.", "Some polarisation reaches 1 per μm at 6.55 eV, and at 6.95 eV all of them do, a spread of 0.40 eV. By axis, it is first reached at 6.69 eV along a, 6.55 eV along b and 6.95 eV along c.", "Up to 13 eV, the mean ε₂, smoothed by 0.1 eV, has peaks of 3.1 at 9.6 eV and 2.9 at 12.2 eV."]}, "run_times": {"this_property": ["HSE06 single point with band energies (64 atoms, 16 k-points, bands at 3 k-points): 48 s on 32 vCPUs (AMD EPYC).", "r²SCAN single point with independent-particle optics (64 atoms, 32 k-points, 364 bands, k·p interpolation between the k-points): 82 s on 16 vCPUs (AMD EPYC).", "r²SCAN single point with independent-particle optics (64 atoms, 32 k-points, 1 k-point for the optics, 148 empty bands): 32 s on 16 vCPUs (AMD EPYC).", "Together these used 56 vCPU-minutes."]}}